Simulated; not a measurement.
{"material": "amorphous B₀.₈Sc₀.₂O₁.₅ on GaAs", "family": "amorphous insulators on silicon, germanium and other cubic channels", "design": {"channel": "GaAs", "host": "B", "guest": "Sc", "share": 0.2, "nitrogen": 0}, "what": "one cell of amorphous B₀.₈Sc₀.₂O₁.₅", "formula": "Sc10B40O75", "method": "Quenched from the melt with the learned potential PET-MAD, which also gave the vibrations, and relaxed with its cell in r²SCAN (our DFT code). The gap with vibrations is from one snapshot, so its difference from the gap at rest is noisy. A gap is at Γ. It passes over one filled level for every 20 anions, and up to as many empty ones that are spread over fewer than ten atoms. The optical permittivity is from r²SCAN in VASP.", "check_against_measurements": {"summary": "This method failed its check, against internal photoemission from one group on 12 channels and photoemission from seven groups on silicon. Between channels, a change in the insulator's conduction edge over the channel's valence edge was 0.68 eV off (root mean square), where 0.5 was allowed and predicting no change gives 0.70. A change of insulator was 0.69 eV off for electrons, against 0.64, and 0.87 for holes, against 0.92. Without silica, both were about twice as far off as predicting no change. Against internal photoemission, the conduction edges of insulators other than silica lay 0.5 eV too low on silicon, on average, and 0.5 eV too high on germanium. Barriers for holes were 0.7 eV too high on average, and Al₂O₃'s and HfO₂'s on silicon 0.9 to 2.3 eV too high. Nine of the alloy channels weren't compared, SiGe among them. The channel's gap, which the barrier for electrons subtracts, is unchecked, as are the density, the permittivity and the bonds.", "properties": {}}, "caveats": ["By our own rule, a cell is partly crystallised if its cations' strongest Bragg peak is over half a perfect crystal's. Glassy ones have 0.15 to 0.4 of it, and some lie between.", "The hybrid's gaps of these glasses can miss those of real films by about 2 eV either way. Silica's is 9.9 eV against a measured 8.9 (Afanas'ev and Stesmans, 2000)."], "quench_ps": 14.4, "partly_crystallised": false, "density_g_cm3": 2.106, "optical_permittivity_zz": 2.439, "gap_ev": {"r2scan": 5.237, "hse06": 6.729, "dielectric_dependent_pbe0": 9.348, "dielectric_dependent_pbe0_with_vibrations": 9.005}, "cations": {"B": {"anions_around": 3.0, "median_bond_angstrom": 1.37}, "Sc": {"anions_around": 5.7, "median_bond_angstrom": 2.131}}, "largest_force_left_ev_angstrom": 0.047, "structure_from_learned_potential": {"lattice_angstrom": [[11.788, 0.0, 0.0], [0.0, 11.788, 0.0], [0.0, 0.0, 11.788]], "sites_fractional": [["O", 0.1348, 0.1799, 0.4535], ["O", 0.7963, 0.836, 0.6264], ["O", 0.9786, 0.7069, 0.2284], ["O", 0.2321, 0.5901, 0.2645], ["B", 0.5864, 0.8354, 0.9077], ["Sc", 0.7583, 0.8319, 0.4659], ["B", 0.4918, 0.8447, 0.7209], ["B", 0.8898, 0.7391, 0.3046], ["O", 0.4739, 0.6012, 0.3028], ["O", 0.027, 0.5722, 0.675], ["B", 0.6024, 0.6578, 0.0277], ["Sc", 0.3, 0.9362, 0.3694], ["Sc", 0.3587, 0.7121, 0.2064], ["O", 0.9473, 0.2035, 0.9754], ["O", 0.2997, 0.3558, 0.2711], ["O", 0.1995, 0.0539, 0.3103], ["O", 0.6803, 0.4798, 0.5798], ["B", 0.3997, 0.9716, 0.1321], ["B", 0.1436, 0.1809, 0.078], ["B", 0.9959, 0.1819, 0.8735], ["O", 0.2001, 0.5144, 0.035], ["B", 0.4093, 0.3736, 0.2858], ["B", 0.5625, 0.5847, 0.2262], ["B", 0.762, 0.5696, 0.2896], ["O", 0.6598, 0.5783, 0.9744], ["B", 0.193, 0.6662, 0.3428], ["B", 0.6509, 0.3182, 0.8134], ["B", 0.4526, 0.5328, 0.3998], ["O", 0.3774, 0.887, 0.208], ["O", 0.5027, 0.7693, 0.6353], ["O", 0.2159, 0.7761, 0.6465], ["O", 0.8399, 0.4207, 0.0462], ["O", 0.176, 0.282, 0.0861], ["B", 0.1324, 0.1415, 0.347], ["O", 0.1046, 0.6455, 0.4153], ["Sc", 0.1832, 0.6239, 0.7015], ["O", 0.0138, 0.4695, 0.1371], ["O", 0.4691, 0.8636, 0.4586], ["B", 0.3296, 0.3889, 0.8481], ["Sc", 0.9492, 0.0273, 0.0279], ["O", 0.4489, 0.4196, 0.3887], ["O", 0.4642, 0.0313, 0.3653], ["O", 0.9079, 0.3, 0.1851], ["B", 0.0316, 0.7285, 0.4562], ["B", 0.8429, 0.8296, 0.7285], ["B", 0.8455, 0.7727, 0.9245], ["B", 0.7958, 0.4798, 0.5978], ["O", 0.7831, 0.6819, 0.2839], ["B", 0.9024, 0.9348, 0.2176], ["O", 0.2112, 0.1934, 0.7024], ["O", 0.806, 0.7547, 0.8144], ["O", 0.4562, 0.0682, 0.166], ["O", 0.052, 0.2591, 0.811], ["O", 0.4666, 0.9581, 0.7065], ["O", 0.6486, 0.9587, 0.4274], ["O", 0.3407, 0.4976, 0.89], ["O", 0.9322, 0.8961, 0.766], ["O", 0.5515, 0.1945, 0.2876], ["B", 0.7426, 0.9653, 0.951], ["O", 0.9999, 0.0444, 0.6443], ["B", 0.1732, 0.8431, 0.5671], ["B", 0.6006, 0.4629, 0.6626], ["B", 0.9481, 0.5304, 0.7421], ["O", 0.9185, 0.7229, 0.4258], ["O", 0.0543, 0.1935, 0.2707], ["O", 0.3727, 0.9692, 0.0193], ["O", 0.1025, 0.7328, 0.076], ["B", 0.205, 0.7782, 0.0308], ["O", 0.8358, 0.5056, 0.705], ["O", 0.7734, 0.0705, 0.9799], ["O", 0.5353, 0.6382, 0.1272], ["O", 0.7365, 0.3146, 0.8889], ["O", 0.2989, 0.5282, 0.636], ["O", 0.1182, 0.0788, 0.0568], ["B", 0.5659, 0.2741, 0.1991], ["O", 0.6247, 0.7347, 0.4788], ["O", 0.6394, 0.4267, 0.7688], ["O", 0.8978, 0.6922, 0.9842], ["B", 0.4029, 0.5302, 0.5953], ["B", 0.9716, 0.2725, 0.2822], ["O", 0.8737, 0.0379, 0.1844], ["O", 0.5111, 0.8017, 0.8279], ["B", 0.2431, 0.5447, 0.9329], ["O", 0.6424, 0.9373, 0.9002], ["O", 0.9877, 0.0648, 0.8464], ["O", 0.9911, 0.8881, 0.1451], ["O", 0.6479, 0.2635, 0.1236], ["Sc", 0.7842, 0.239, 0.039], ["B", 0.4938, 0.0988, 0.2716], ["B", 0.4716, 0.2255, 0.8073], ["O", 0.3102, 0.9607, 0.8308], ["B", 0.0212, 0.7763, 0.1494], ["B", 0.973, 0.0026, 0.7443], ["B", 0.4005, 0.017, 0.7819], ["B", 0.1653, 0.2652, 0.7755], ["O", 0.1974, 0.8743, 0.9687], ["O", 0.8278, 0.8827, 0.973], ["O", 0.9518, 0.3323, 0.3797], ["Sc", 0.1474, 0.0924, 0.5884], ["B", 0.921, 0.4025, 0.1255], ["O", 0.8695, 0.4491, 0.5161], ["O", 0.6578, 0.5299, 0.2559], ["B", 0.2937, 0.9356, 0.9417], ["O", 0.4292, 0.5893, 0.4954], ["O", 0.2249, 0.9432, 0.5309], ["O", 0.0679, 0.8188, 0.5163], ["O", 0.9525, 0.5105, 0.8576], ["O", 0.4889, 0.4736, 0.6503], ["B", 0.8837, 0.424, 0.4039], ["Sc", 0.7774, 0.4885, 0.8978], ["O", 0.302, 0.7247, 0.054], ["O", 0.6026, 0.7712, 0.0022], ["O", 0.4249, 0.3249, 0.8421], ["B", 0.5377, 0.9525, 0.4186], ["O", 0.1728, 0.6171, 0.8742], ["O", 0.4882, 0.3608, 0.1994], ["B", 0.5324, 0.7821, 0.5231], ["Sc", 0.1857, 0.4319, 0.1786], ["Sc", 0.0316, 0.5813, 0.9936], ["O", 0.4122, 0.1283, 0.8048], ["O", 0.2218, 0.3561, 0.8226], ["O", 0.586, 0.2274, 0.7838], ["O", 0.84, 0.4889, 0.3195], ["O", 0.2504, 0.7693, 0.34], ["O", 0.8613, 0.8646, 0.3002]]}, "structure_after_r2scan": {"lattice_angstrom": [[11.718, 0.434, 0.072], [0.434, 11.63, 0.032], [0.072, 0.032, 12.06]], "sites_fractional": [["O", 0.1485, 0.1756, 0.4468], ["O", 0.8149, 0.8607, 0.625], ["O", 0.966, 0.716, 0.214], ["O", 0.2312, 0.581, 0.2504], ["B", 0.5847, 0.8401, 0.9178], ["Sc", 0.7633, 0.8476, 0.4735], ["B", 0.4955, 0.8474, 0.7307], ["B", 0.8778, 0.7619, 0.2876], ["O", 0.4791, 0.6013, 0.3068], ["O", 0.0224, 0.5633, 0.6827], ["B", 0.5999, 0.6589, 0.0307], ["Sc", 0.3005, 0.9165, 0.3709], ["Sc", 0.3577, 0.698, 0.1954], ["O", 0.9521, 0.2049, 0.9706], ["O", 0.3045, 0.3454, 0.263], ["O", 0.1951, 0.0344, 0.3081], ["O", 0.6766, 0.474, 0.5876], ["B", 0.3879, 0.9591, 0.1328], ["B", 0.1427, 0.1681, 0.0808], ["B", 0.0156, 0.1912, 0.8767], ["O", 0.2011, 0.4992, 0.0258], ["B", 0.4056, 0.3778, 0.2911], ["B", 0.5696, 0.5843, 0.2311], ["B", 0.7691, 0.5881, 0.2933], ["O", 0.654, 0.5798, 0.9679], ["B", 0.1927, 0.6576, 0.3304], ["B", 0.6518, 0.2991, 0.8268], ["B", 0.4544, 0.5373, 0.4039], ["O", 0.3764, 0.8709, 0.2061], ["O", 0.5089, 0.7727, 0.6453], ["O", 0.1735, 0.7855, 0.659], ["O", 0.8369, 0.4173, 0.0483], ["O", 0.1726, 0.2675, 0.0972], ["B", 0.1323, 0.1294, 0.3469], ["O", 0.0967, 0.6468, 0.3944], ["Sc", 0.172, 0.6253, 0.7054], ["O", 0.0111, 0.4643, 0.1323], ["O", 0.4726, 0.8619, 0.4675], ["B", 0.3439, 0.3935, 0.8472], ["Sc", 0.957, 0.02, 0.9988], ["O", 0.4223, 0.4297, 0.3934], ["O", 0.4496, 0.021, 0.3589], ["O", 0.9058, 0.3033, 0.1923], ["B", 0.0291, 0.7397, 0.4349], ["B", 0.8561, 0.8493, 0.7268], ["B", 0.85, 0.7735, 0.9154], ["B", 0.7922, 0.4781, 0.6029], ["O", 0.774, 0.7031, 0.2789], ["B", 0.8938, 0.9532, 0.1931], ["O", 0.2181, 0.1925, 0.6988], ["O", 0.825, 0.7658, 0.8037], ["O", 0.4349, 0.059, 0.1647], ["O", 0.081, 0.271, 0.834], ["O", 0.4614, 0.9625, 0.7182], ["O", 0.6396, 0.9684, 0.4321], ["O", 0.3445, 0.5054, 0.884], ["O", 0.9341, 0.92, 0.7718], ["O", 0.5306, 0.1824, 0.2817], ["B", 0.7416, 0.9697, 0.9442], ["O", 0.0135, 0.0502, 0.6396], ["B", 0.1591, 0.8444, 0.565], ["B", 0.5996, 0.4492, 0.6687], ["B", 0.9417, 0.5228, 0.746], ["O", 0.9146, 0.7514, 0.4067], ["O", 0.0456, 0.1799, 0.2776], ["O", 0.3597, 0.9555, 0.0233], ["O", 0.0976, 0.7266, 0.0688], ["B", 0.1983, 0.7691, 0.0233], ["O", 0.8306, 0.5015, 0.7078], ["O", 0.7777, 0.0748, 0.9571], ["O", 0.5375, 0.6324, 0.1307], ["O", 0.727, 0.3048, 0.9092], ["O", 0.3017, 0.553, 0.6251], ["O", 0.1183, 0.0686, 0.0531], ["B", 0.5635, 0.268, 0.2077], ["O", 0.644, 0.7427, 0.4983], ["O", 0.644, 0.4009, 0.7659], ["O", 0.8954, 0.6873, 0.9769], ["B", 0.4106, 0.5377, 0.5971], ["B", 0.9685, 0.2715, 0.2873], ["O", 0.8679, 0.0585, 0.1511], ["O", 0.5189, 0.8036, 0.835], ["B", 0.2415, 0.5443, 0.9302], ["O", 0.6367, 0.942, 0.9093], ["O", 0.0147, 0.0769, 0.8371], ["O", 0.9882, 0.8959, 0.13], ["O", 0.6519, 0.2502, 0.1394], ["Sc", 0.791, 0.2243, 0.0558], ["B", 0.4735, 0.0893, 0.2659], ["B", 0.479, 0.2151, 0.8301], ["O", 0.3023, 0.9654, 0.8385], ["B", 0.0144, 0.7793, 0.1372], ["B", 0.9871, 0.0163, 0.7403], ["B", 0.3943, 0.0201, 0.7971], ["B", 0.1845, 0.2698, 0.7749], ["O", 0.1882, 0.8685, 0.9631], ["O", 0.8275, 0.8816, 0.9673], ["O", 0.9507, 0.3345, 0.3819], ["Sc", 0.1615, 0.095, 0.5845], ["B", 0.9188, 0.4005, 0.1254], ["O", 0.8672, 0.4534, 0.5196], ["O", 0.672, 0.5377, 0.2622], ["B", 0.2831, 0.9311, 0.9445], ["O", 0.4537, 0.5912, 0.5017], ["O", 0.2261, 0.9323, 0.5305], ["O", 0.0689, 0.8244, 0.4948], ["O", 0.9457, 0.4975, 0.858], ["O", 0.4856, 0.4688, 0.6614], ["B", 0.8875, 0.4347, 0.4094], ["Sc", 0.772, 0.4732, 0.9006], ["O", 0.2985, 0.7122, 0.0463], ["O", 0.5958, 0.7758, 0.0127], ["O", 0.4387, 0.3224, 0.865], ["B", 0.5307, 0.9525, 0.4212], ["O", 0.1621, 0.6171, 0.8759], ["O", 0.4998, 0.3715, 0.2187], ["B", 0.5426, 0.7854, 0.5363], ["Sc", 0.1862, 0.4244, 0.1719], ["Sc", 0.0266, 0.5695, 0.9875], ["O", 0.4092, 0.1279, 0.8318], ["O", 0.245, 0.3633, 0.8016], ["O", 0.5926, 0.2048, 0.8029], ["O", 0.8564, 0.5156, 0.3319], ["O", 0.2566, 0.7525, 0.3368], ["O", 0.8473, 0.8888, 0.2741]]}, "run_times": ["r²SCAN and HSE06 on the channel's crystal in our DFT code (8 atoms): 46 s on 16 vCPUs (Intel Xeon).", "melt, quench and vibrations of the glass with PET-MAD, 6 runs (125 atoms): 2,431 to 2,560 s each on 4 vCPUs (AMD EPYC).", "r²SCAN relaxation of the glass in our DFT code, 6 runs (125 atoms): 290 to 943 s each on 16 vCPUs (AMD EPYC).", "levels of the glass in our DFT code, once with HSE06 and twice with dielectric-dependent PBE0, 6 runs (125 atoms): 259 to 428 s each on 16 vCPUs (AMD EPYC, Intel Xeon).", "melt and quench of the insulator on the channel with PET-MAD, 10 runs (260 atoms): 1,146 to 5,089 s each on 16 vCPUs (AMD EPYC).", "r²SCAN relaxation of the stack in our DFT code, 10 runs (260 atoms): 197 to 626 s each on 16 vCPUs (AMD EPYC, Intel Xeon)."]}